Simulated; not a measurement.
{"formula": "MoNiPt6", "space_group": "C2/m", "property": "magnetic ground state among collinear orders", "method": {"name": "r²SCAN", "program": "dft", "known_error": "On metals of V to Ni other than oxides and halides in our tests, it told rightly whether a magnet has a net moment or is an antiferromagnet in 82 of 96, made strong magnets' net moments 14% too large on average, and gave moments to 13 of 22 that have no magnetic order. Its competing phases and elements may have used any of our builds. Put on one zero, their energies agreed within 0.13 meV per atom in nine of ten, but about one magnetic run in fifty ended in another state."}, "notes": ["The moments are spins alone, and a site's is that within a sphere whose radius is about 0.4 of its atom's shortest bond.", "A label such as Pt1 counts that element's sites, in the structure's order.", "The values with spin–orbit coupling rest on a further run, with no atom moved and the spins started along c. All the others leave it out.", "Moments that are too large can reverse the polarisation's sign, as they do in iron.", "In our tests r²SCAN made most magnetic metals' net moments too large, a few by over half. A weak moment can be several times too large, and even a large one may not be real."], "caution": "Some of these results are doubtful; see the notes after them.", "values": {"magnetic_order": "ferromagnetic", "kind_of_order_is_decided_in_this_method": false, "net_moment_μB_per_formula_unit": 1.54, "magnetisation_T": 0.15, "site_moments_μB": {"Mo": 0.04, "Ni": 1.01, "Pt1": 0.07, "Pt2": 0.15, "Pt3": 0.06}, "spin_polarisation_at_fermi_level_percent": -4, "with_spin_orbit": {"sizes_of_spin_moments_μB": {"Ni": 0.93}, "net_spin_moment_μB_per_formula_unit": 1.36}, "without_it_on_the_same_k_points": {"sizes_of_spin_moments_μB": {"Ni": 1.01}, "net_spin_moment_μB_per_formula_unit": 1.5}, "list_of_orders": [{"order": "parallel spins", "energy_meV_per_magnetic_atom": 0}, {"order": "spins opposed in half of the Ni–Ni pairs at 3.87 Å, 3/4 at 4.80 Å and half at 7.28 Å", "energy_meV_per_magnetic_atom": 3.3}, {"order": "spins opposed in none of the Ni–Ni pairs at 3.87 Å, all at 4.80 Å and half at 7.28 Å", "energy_meV_per_magnetic_atom": 4.0}, {"order": "spins opposed in all of the Ni–Ni pairs at 3.87 Å, half at 4.80 Å and half at 7.28 Å", "energy_meV_per_magnetic_atom": 4.4}]}, "structure": {"cell": {"a": 8.775, "b": 3.875, "c": 7.777, "beta": 116.64}, "sites": [["Mo", "2a", 0, 0, 0], ["Ni", "2c", 0, 0, 0.5], ["Pt", "4i", 0.2492, 0, 0.8735], ["Pt", "4i", 0.2531, 0, 0.3778], ["Pt", "4i", 0.4981, 0, 0.753]], "relaxed_in": "r²SCAN", "starting_structure": "a calculated one from the Alexandria database"}, "ground_state": {"method": "r²SCAN", "program": "dft", "energy_above_hull_meV_per_atom": 14}, "notes_on_the_results": {"notes": ["By their coarse meshes of k-points, the list's energies can be several meV off.", "The polarisation is averaged over about 0.1 eV, and is negative since it favours the minority spin.", "The magnetic order is undecided, since the lowest states are too close to rank with confidence. One of them has opposed spins and no net moment, and the values are for another.", "This is the lowest state found from nine collinear starts. The list's distances and energies, per Ni, are from rougher runs with fewer k-points, on the structure relaxed from parallel spins. With the two compared states relaxed and with the full k-points, the best other state lies 2.5 meV per Ni higher. The list leaves out further states, from +4.7 up.", "By our own fit to the orders' energies, the couplings compete. So a non-collinear order, which this search leaves out, may be lower."]}}